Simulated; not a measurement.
{"formula": "In8As", "space_group": "I4/mmm", "property": "optical response and colour of a metal", "method": {"name": "r²SCAN", "program": "dft", "known_error": "In our tests on 21 metals, its reflectance near 633 nm missed the measured one by 4 percentage points in the median, but by 19 to 28 in copper, TiN and AuAl₂, and in an earlier test by 38 in VN."}, "notes": ["The spectrum is that of independent particles, without local fields or spin–orbit coupling. The free electrons' damping isn't calculated, but taken as 0.1 eV. The transitions between bands are smeared by 0.1 eV, and their lifetimes, which would smooth peaks and dips, are left out.", "A reflectance is a flat surface's at normal incidence, and the colour is that of its mirror reflection in daylight. They and ε are means over polarisations. The film is free-standing and has that mean ε, and the sunlight is AM1.5G. The sphere is far smaller than the wavelength, and a value for a range is a mean over photon energy.", "The lowest plasmon is taken as the first energy at which ε₁ rises through zero with an ε₂ under 2, or under 5 if that zero is sharp. The strongest peak of energy loss can lie far higher. Over 8 eV ε₁ often grazes zero, so the plasmon can be many eV wide, and another zero could have counted. Its energy hasn't been tested against measurement."], "structure": {"cell": {"a": 9.321, "c": 5.357}, "sites": [["In", "8h", 0.3363, 0.3363, 0], ["In", "8i", 0.3208, 0, 0], ["As", "2a", 0, 0, 0]], "relaxed_in": "r²SCAN", "starting_structure": "a calculated one from the Alexandria database"}, "values": {"unscreened_plasma_energy_of_free_electrons_eV": 6.62, "least_unscreened_plasma_energy_over_polarisations_eV": 6.33, "polarisation_of_plasmon_and_onset": "along c", "lowest_plasmon_eV": 11.12, "interband_onset_eV": null, "reflectance_percent": {"450 nm": 81, "550 nm": 84, "633 nm": 83, "650 nm": 83}, "permittivity_at_633_nm": {"ε1": -35, "ε2": 24}, "interband_ε2": {"0.5 eV": 199, "0.75 eV": 127, "1 eV": 81, "1.25 eV": 56, "1.5 eV": 41, "2 eV": 23, "3 eV": 9.2, "5 eV": 1.7}, "plasmonic_quality_−ε1/ε2_at_633_nm": 1.4, "colour_CIELAB": {"L*": 93, "a*": 0, "b*": 2, "C*": 2}, "sunlight_absorbed_by_an_opaque_piece_percent": 16, "daylight_through_a_10_nm_film_percent": 13, "width_of_hyperbolic_range_eV": 0.0, "absorption_of_a_small_sphere_in_water_um2_per_um3": {"400 to 700 nm": 6.0, "700 to 1350 nm": 1.5}, "mean_interband_ε2_from_800_to_2500_nm": 93}, "ground_state": {"method": "r²SCAN", "program": "dft", "energy_above_hull_meV_per_atom": 143, "magnetic_order": "none"}, "notes_on_the_results": {"notes": ["The free electrons' plasma energy is 6.62 eV (6.3 across c and 7.2 along c). The plasmon is given for light polarised along c, where the crystal conducts best. With the transitions between bands, the lowest plasmon lies at 11.12 eV, where that polarisation's ε₁ rises through zero and ε₂, with the free electrons' part, is 0.20.", "For light polarised along c, the ε₂ of the transitions between bands is already over 1 at 0.3 eV, the lowest energy that is looked at, so no onset is given. A clear window, in which it stays under 1 just above the plasmon, is looked for only where the plasmon lies under 5 eV.", "At 633 nm, depending on the polarisation, it reflects 85% across c and 81% along c, a contrast of 4 points.", "The absorption of a small sphere of it in water has no strong, clear peak between 0.5 and 5 eV, but rises to 78 μm² per μm³ by 5 eV. The sphere's plasmon needs ε₁ near −3.5 and a small ε₂."]}, "run_times": {"this_property": ["r²SCAN single point with independent-particle optics (9 atoms, 256 k-points, 128-point k-mesh for the optics, 127 bands, k·p interpolation between the k-points): 2.4 min on 4 vCPUs (Intel Xeon)."]}}